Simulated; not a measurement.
{"formula": "KCu2MnCl6", "space_group": "C2/c", "property": "magnetic ground state among collinear orders", "method": {"name": "r²SCAN+U+rVV10 (U = 1.7 eV on Mn)", "program": "dft", "known_error": "On oxides and halides with a U in our tests, it told rightly whether a magnet has a net moment or is an antiferromagnet in 158 of 184, missed measured ordered moments by 0.3 μB on average, and gave an order to 10 of 11 that really have none. Its competing phases and elements may have used any of our builds. Put on one zero, their energies agreed within 0.13 meV per atom in nine of ten, but about one magnetic run in fifty ended in another state."}, "notes": ["The moments are spins alone, and a site's is that within a sphere whose radius is about 0.4 of its atom's shortest bond.", "A label such as Cl3 counts that element's sites, in the structure's order.", "The polarisation is averaged over about 0.1 eV.", "r²SCAN binds monovalent Cu in halides too weakly against divalent Cu and the metal, by 0.3 to 0.5 eV for each Cu atom in our tests against measurement. So it makes the real CuCl, CuBr and CuI unstable, and halides with less Cu too stable."], "caution": "Some of these results are doubtful; see the notes after them.", "structure": {"cell": {"a": 12.923, "b": 11.226, "c": 7.416, "beta": 112.41}, "sites": [["K", "4e", 0, 0.1739, 0.25], ["Cu", "8f", 0.1821, 0.457, 0.2059], ["Mn", "4e", 0, 0.8212, 0.25], ["Cl", "8f", 0.1223, 0.0525, 0.6599], ["Cl", "8f", 0.1242, 0.2799, 0.0195], ["Cl", "8f", 0.1425, 0.4074, 0.4668]], "relaxed_in": "r²SCAN+U+rVV10 (U = 1.7 eV on Mn)", "starting_structure": "a calculated one from the Alexandria database"}, "values": {"magnetic_order": "ferrimagnetic", "kind_of_order_is_decided_in_this_method": true, "net_moment_μB_per_formula_unit": 4.0, "magnetisation_T": 0.19, "site_moments_μB": {"Cu": -0.34, "Mn": 4.27, "Cl3": -0.06}, "spin_polarisation_at_fermi_level_percent": 100, "whole_band_gap_of_the_insulating_spin_eV": 4.07, "list_of_orders": [{"order": "the ground state's order (spins opposed in none of the Cu–Cu pairs at 3.93 Å, all of the Cu–Mn pairs at 4.31 Å, none of the Cu–Cu pairs at 4.43 Å and all of the Cu–Mn pairs at 4.48 Å)", "energy_meV_per_magnetic_atom": -20}, {"order": "spins opposed in none of the Cu–Cu pairs at 3.93 Å, none of the Cu–Mn pairs at 4.31 Å, none of the Cu–Cu pairs at 4.43 Å and all of the Cu–Mn pairs at 4.48 Å", "energy_meV_per_magnetic_atom": -11.6}, {"order": "spins opposed in none of the Cu–Cu pairs at 3.93 Å, half of the Cu–Mn pairs at 4.31 Å, none of the Cu–Cu pairs at 4.43 Å and half of the Cu–Mn pairs at 4.48 Å", "energy_meV_per_magnetic_atom": -11.5}, {"order": "parallel spins", "energy_meV_per_magnetic_atom": 0}]}, "ground_state": {"method": "r²SCAN+U+rVV10", "program": "dft", "energy_above_hull_meV_per_atom": 95}, "notes_on_the_results": {"notes": ["By their coarse meshes of k-points, the list's energies can be several meV off.", "Spins are parallel out to 3.83 Å, and opposed in all of the Cu–Mn pairs at 4.28 Å and in all at 4.54 Å. The pairs that Cl bridges at over 140° are Cu–Cl–Mn at 4.54 Å (150°), all opposed.", "This is the lowest state found from 19 collinear starts. The list's distances and energies, per Cu or Mn atom, are from rougher runs with fewer k-points, on the structure relaxed from parallel spins. With the two compared states relaxed and with the full k-points, this state lies 24 meV per Cu or Mn atom below parallel spins. The list leaves out further states, from −10.5 up.", "The electrons with a U may settle in several states, and this is the lowest that a search found in this cell.", "It is a half-metal, with its gap in the minority spin.", "The crystal comes out as a metal with its U, which suits insulators: a U favours moments, and an order of charges or orbitals that would open a gap can be missed."]}}